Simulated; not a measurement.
{"formula": "Ca2CuO3", "space_group": "Immm", "property": "the elastic constants, and the bulk, shear and Young's moduli", "method": {"name": "small strains, starting from the crystal as relaxed in r²SCAN", "program": "VASP 6.6.1", "run_in": "r²SCAN", "as_run": ["VASP strained the relaxed crystal, in r²SCAN."], "by_quantity": ["bulk modulus: r²SCAN, Hill's mean"], "in_general": "The cell is strained slightly along each independent direction, its atoms are relaxed, and the elastic constants are read from the stresses, in the ground state's own method and magnetic order. The moduli are Hill's means for a dense polycrystal at 0 K. They say how a perfect crystal gives at first, and nothing of when it yields or breaks. Our DFT code, VASP or ABINIT gives the forces and stresses, and our own scripts fit the constants to them. Outside our DFT code they also relax the atoms, and they correct VASP's stress for its cutoff."}, "notes": ["VASP strained the relaxed crystal, in r²SCAN."], "values": {"bulk_modulus_in_GPa": 126, "shear_modulus_in_GPa": 71, "Young's_modulus_in_GPa": 179}, "structure": {"cell": {"a": 3.246, "b": 3.775, "c": 12.133}, "sites": [["Ca", "4i", 0, 0, 0.3504], ["Cu", "2a", 0, 0, 0], ["O", "2d", 0.5, 0, 0.5], ["O", "4i", 0, 0, 0.1604]], "relaxed_in": "r²SCAN", "starting_structure": "a measured one from the Crystallography Open Database"}, "notes_on_the_results": {"notes": ["Elastic constants in GPa (atoms relaxed under strains of about 1%, x along a and y in the plane of a and b, averaged over magnetic domains): C₁₁ = 194, C₁₂ = 38.1, C₁₃ = 51.8, C₂₂ = 280, C₂₃ = 123, C₃₃ = 277, C₄₄ = 113, C₅₅ = 48.2, C₆₆ = 42.3.", "A polycrystal, by Hill's mean: bulk modulus 126 GPa, shear modulus 70.8 GPa, Young's modulus 179 GPa, Poisson's ratio 0.26."]}, "run_times": {"this_calculation": ["The learned potential PET-OMat, finite-difference Hessian to precondition DFT's relaxation, 9 runs (12 atoms): 9 to 11 s each on 4 vCPUs (AMD EPYC), summing to 87 s.", "VASP, r²SCAN relaxation in a fixed cell for the elastic constants, 9 runs (12 atoms, 135 k-points, spin-polarised): from 5.3 min (2 steps) to 13 min (3 steps) on 16 vCPUs, summing to 75 min.", "Together these used 20 vCPU-hours."]}}